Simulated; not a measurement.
{"material": "amorphous SiO₂/largely crystalline HfO₂ with an oxide layer of 75% Ge and 25% Ta", "family": "dipole layers between amorphous silica and largely crystalline hafnia", "design": {"dopant": "Ta", "codopant": "Ge", "share": 75}, "added_cations_1e14_per_cm2": {"Ge": 5.44, "Ta": 1.81}, "method": "Learned potentials made this structure. NEP89 quenched the two films, and PET-MAD relaxed them, and then, with every mass set to 25 u, melted the middle of the stack at 5000 K, held it at 3200 K for 4.5 ps, cooled it to 1400 K in 9 ps and then to 100 K, and relaxed it. r²SCAN at 500 eV (PAW, Γ point, dipole correction) then relaxed it for up to 12 steps, towards 0.12 eV/Å. Atoms tagged 0 stayed where the potentials put them, and those tagged 2 moved as one body. The undoped stacks' and crystalline oxides' values were calculated beforehand in the DFT code, with the same PAW files. A threshold shift is the vacuum step of a blank, which is the same stack with a layer of HfO₂, less this stack's.", "check_against_measurements": "This method missed its check: for six elements, differences between mean shifts were 0.32 V off, where 0.25 was allowed and predicting no change gives 0.44. That supports a large change's direction, and not its size. The other quantities are unchecked. No measured shift was compared for Ge.", "limits": "There is no silicon channel, gate metal or fixed charge, and the layer was put at the interface by hand. The potentials have no explicit long-range electrostatics. PET-MAD's energies favour large dipoles more than r²SCAN's do, so it probably exaggerates differences between layers. The slab's free faces can set its gap. The melt's height is fixed by an assumed volume for each oxide, which the added thickness mostly repeats.", "note": "This is one small glass. Its step scatters from glass to glass by 0.6 to 1.2 V, depending on the layer, so only the mean of many is a prediction. A state's shares are as the DFT code divides it among the atoms, and another division would give other shares.", "zero_of_the_shifts": "The blank only adds HfO₂ to HfO₂, which should shift nothing, yet its vacuum step lies 0.26 ± 0.05 V from that of the stack with no layer, for an unknown cause. So the zero of these shifts is unsure by about that much, and those from the blank were mostly more negative than the measured ones. This layer's mean shift is negative from the blank and positive from the stack with no layer, so the calculation doesn't show which way it moves a threshold.", "threshold_shift_of_all_cells_V": {"mean": -0.209, "standard_error": 0.072, "cells": 126, "mean_from_the_stack_with_no_layer": 0.06}, "r2SCAN": {"vacuum_step_hafnia_less_silica_eV": -0.281, "slab_gap_eV": 3.126, "highest_filled_state_shares": {"O": 0.96, "Si": 0.0, "Hf": 0.04, "Ge": 0.0, "Ta": 0.0}, "lowest_empty_state_shares": {"O": 0.44, "Si": 0.04, "Hf": 0.03, "Ge": 0.13, "Ta": 0.37}, "threshold_shift_V": -0.949, "largest_force_left_eV_per_angstrom": 0.111, "dopants": {"Ge": {"effective_coordination_number": 4.23, "oxygen_bond_angstrom": 1.788, "share_of_its_oxygens_on_Si": 0.35, "share_of_its_oxygens_on_Hf": 0.48}, "Ta": {"effective_coordination_number": 4.47, "oxygen_bond_angstrom": 1.888, "share_of_its_oxygens_on_Si": 0.22, "share_of_its_oxygens_on_Hf": 0.67}}, "Si_O_Si_bridges": 40, "oxygens_on_one_Si": 16, "O_O_bonds": 0}, "structure_from_the_learned_potentials": {"cell_angstrom": [10.5, 10.5, 29.0], "elements": "O Si O O Si Si O O O O O Si O Si O Si O O Si O O O O Si Si O Si O Si O Si O O O Si Si O O Si O O O Si O Si O Si Si Si O O O Si Si O O O Si O O O O O O O Si O O O O O O O O O Hf Hf O O O O O O O O Hf O O O O O O O Hf O O O O O O Hf Hf O O O O Hf O Hf Hf O O O Hf Hf O O O O Hf O O O Hf O Hf O O O Hf Hf Hf O Hf O Hf O Hf Hf Hf Hf O O Hf Ge Ge O O O Ge Ge O O O Ta O O Ge O O O O O Ta O Ge O O O", "tags": "1000001100100110001011011011110010101011100100010011000011100010000010102122111222221221122212122111122111111221111212211121222222222211112211111111111111111111111111111", "positions_angstrom": [[8.415, 9.331, 9.439], [5.124, 1.172, 6.035], [5.323, 3.706, 8.373], [8.865, 1.651, 5.738], [7.66, 2.62, 6.257], [10.136, 1.412, 6.708], [7.867, 2.201, 13.773], [3.619, 0.444, 10.251], [8.237, 4.099, 6.005], [4.528, 6.225, 8.379], [7.893, 0.38, 11.9], [8.641, 9.618, 7.865], [7.549, 8.554, 5.014], [3.722, 1.02, 11.757], [2.592, 2.167, 14.82], [0.167, 6.698, 8.399], [8.772, 8.165, 7.163], [3.753, 8.69, 8.84], [2.831, 9.973, 9.226], [9.89, 0.076, 7.587], [1.565, 4.42, 11.831], [5.268, 0.939, 12.285], [0.75, 8.021, 7.603], [8.514, 9.402, 12.472], [9.112, 2.48, 16.849], [2.434, 0.303, 7.899], [7.125, 8.696, 10.2], [7.598, 8.304, 11.711], [2.407, 3.519, 10.762], [3.313, 4.412, 9.782], [5.025, 7.752, 8.424], [9.002, 6.321, 5.195], [6.342, 1.941, 10.13], [10.246, 2.674, 7.737], [7.194, 3.307, 14.724], [6.013, 2.256, 8.57], [7.216, 4.731, 13.882], [3.163, 4.462, 6.976], [10.385, 3.009, 9.38], [6.174, 7.345, 19.091], [6.066, 9.895, 10.342], [3.552, 1.296, 5.655], [1.809, 5.321, 6.674], [9.39, 2.158, 10.327], [9.44, 5.14, 6.223], [1.423, 5.681, 8.227], [2.34, 0.419, 6.289], [8.391, 8.533, 15.441], [8.935, 7.883, 5.555], [7.305, 10.165, 7.141], [1.484, 9.522, 10.017], [8.42, 6.967, 14.928], [4.047, 4.688, 8.368], [1.264, 8.144, 6.054], [5.156, 1.198, 7.673], [0.493, 4.634, 5.953], [6.307, 7.587, 9.422], [6.398, 0.718, 11.176], [10.195, 4.601, 9.883], [9.471, 5.82, 7.701], [0.996, 1.225, 5.883], [10.416, 8.448, 5.15], [1.128, 10.091, 14.869], [2.024, 6.709, 5.807], [6.22, 2.295, 5.545], [6.49, 9.203, 6.092], [7.465, 2.416, 7.861], [5.609, 8.139, 6.948], [10.174, 7.276, 9.813], [2.268, 9.375, 5.767], [1.423, 2.642, 9.807], [5.518, 10.246, 5.358], [4.381, 5.002, 23.936], [2.357, 3.386, 19.698], [6.865, 10.25, 22.169], [8.34, 3.251, 23.556], [9.425, 6.849, 19.793], [5.46, 4.862, 20.307], [3.311, 2.572, 11.703], [1.616, 3.247, 22.17], [4.383, 8.499, 23.933], [6.862, 3.252, 22.173], [9.588, 3.259, 21.968], [4.384, 1.5, 23.933], [3.017, 6.121, 18.759], [5.75, 5.002, 22.463], [4.341, 10.253, 21.976], [4.794, 4.0, 18.007], [8.292, 6.188, 17.765], [1.616, 6.747, 22.172], [1.941, 1.495, 23.983], [9.635, 1.503, 23.922], [6.203, 10.217, 18.756], [0.502, 4.998, 22.455], [9.911, 2.979, 18.259], [7.195, 8.502, 23.984], [1.94, 4.995, 23.985], [0.41, 1.432, 20.318], [0.114, 8.506, 20.398], [10.394, 5.26, 14.719], [1.283, 3.711, 15.429], [0.505, 8.497, 22.453], [4.337, 6.753, 21.978], [8.097, 5.249, 20.063], [8.285, 1.308, 19.877], [2.829, 0.15, 12.773], [9.701, 10.277, 19.872], [9.472, 4.026, 12.548], [6.448, 5.312, 18.59], [0.506, 1.497, 22.452], [7.196, 1.5, 23.983], [0.551, 4.837, 16.942], [3.043, 4.639, 15.567], [1.624, 1.593, 18.647], [4.371, 3.198, 19.88], [1.941, 8.499, 23.984], [8.48, 8.708, 19.132], [6.864, 6.75, 22.174], [1.618, 10.248, 22.167], [4.13, 3.159, 16.3], [2.696, 0.256, 17.208], [0.305, 6.832, 18.327], [9.634, 5.003, 23.929], [1.473, 4.881, 18.697], [9.636, 8.499, 23.924], [8.341, 6.749, 23.557], [4.336, 3.256, 21.978], [9.588, 6.752, 21.968], [7.194, 5.0, 23.986], [3.086, 3.246, 23.562], [8.342, 10.249, 23.554], [5.753, 1.5, 22.462], [9.591, 10.251, 21.968], [3.088, 10.247, 23.56], [2.372, 7.754, 16.419], [8.916, 3.395, 19.971], [5.755, 1.794, 20.178], [9.819, 6.357, 16.61], [3.088, 6.747, 23.562], [5.754, 8.501, 22.462], [1.249, 9.411, 16.648], [0.336, 10.47, 18.169], [0.131, 4.977, 20.211], [9.268, 2.1, 12.332], [0.343, 5.56, 11.251], [4.286, 0.161, 18.2], [10.06, 9.316, 12.002], [8.086, 1.265, 17.242], [4.23, 8.888, 18.113], [6.874, 1.506, 18.665], [6.937, 8.668, 18.278], [2.138, 3.01, 17.286], [3.389, 1.055, 19.466], [8.34, 9.419, 14.078], [8.907, 5.502, 13.594], [5.188, 1.489, 17.442], [7.268, 3.33, 18.68], [0.588, 8.37, 10.919], [8.19, 3.618, 16.03], [5.315, 6.291, 16.897], [5.689, 3.033, 15.148], [0.477, 1.625, 13.05], [9.852, 8.474, 16.222], [3.834, 7.179, 17.487], [7.214, 8.817, 16.511], [1.772, 0.892, 13.95], [10.368, 2.235, 15.857], [1.472, 6.991, 11.521], [9.503, 6.463, 12.105]]}, "structure_after_r2SCAN": {"cell_angstrom": [10.5, 10.5, 29.0], "elements": "O Si O O Si Si O O O O O Si O Si O Si O O Si O O O O Si Si O Si O Si O Si O O O Si Si O O Si O O O Si O Si O Si Si Si O O O Si Si O O O Si O O O O O O O Si O O O O O O O O O Hf Hf O O O O O O O O Hf O O O O O O O Hf O O O O O O Hf Hf O O O O Hf O Hf Hf O O O Hf Hf O O O O Hf O O O Hf O Hf O O O Hf Hf Hf O Hf O Hf O Hf Hf Hf Hf O O Hf Ge Ge O O O Ge Ge O O O Ta O O Ge O O O O O Ta O Ge O O O", "tags": "1000001100100110001011011011110010101011100100010011000011100010000010102122111222221221122212122111122111111221111212211121222222222211112211111111111111111111111111111", "positions_angstrom": [[8.404, 9.335, 9.434], [5.124, 1.172, 6.035], [5.323, 3.706, 8.373], [8.865, 1.651, 5.738], [7.66, 2.62, 6.257], [10.136, 1.412, 6.708], [7.922, 1.947, 13.785], [3.616, 0.442, 10.231], [8.237, 4.099, 6.005], [4.528, 6.225, 8.379], [7.855, 0.258, 11.904], [8.641, 9.618, 7.865], [7.549, 8.554, 5.014], [3.675, 0.981, 11.756], [2.645, 1.732, 14.989], [0.167, 6.698, 8.399], [8.772, 8.165, 7.163], [3.753, 8.69, 8.84], [2.822, 9.966, 9.225], [9.89, 0.076, 7.587], [1.559, 4.38, 11.814], [5.222, 0.876, 12.282], [0.75, 8.021, 7.603], [8.48, 9.278, 12.484], [9.06, 2.046, 16.946], [2.434, 0.303, 7.899], [7.134, 8.652, 10.186], [7.619, 8.182, 11.666], [2.427, 3.496, 10.759], [3.325, 4.409, 9.786], [5.025, 7.752, 8.424], [9.002, 6.321, 5.195], [6.34, 1.865, 10.119], [10.246, 2.674, 7.737], [7.221, 3.003, 14.788], [6.013, 2.256, 8.57], [7.214, 4.43, 13.961], [3.163, 4.462, 6.976], [10.414, 2.946, 9.397], [5.786, 7.016, 18.801], [6.036, 9.812, 10.372], [3.552, 1.296, 5.655], [1.809, 5.321, 6.674], [9.512, 1.995, 10.344], [9.44, 5.14, 6.223], [1.423, 5.681, 8.227], [2.34, 0.419, 6.289], [8.303, 8.253, 15.421], [8.935, 7.883, 5.555], [7.305, 10.165, 7.141], [1.468, 9.515, 10.005], [8.316, 6.712, 14.851], [4.047, 4.688, 8.368], [1.264, 8.144, 6.054], [5.156, 1.198, 7.673], [0.493, 4.634, 5.953], [6.326, 7.558, 9.382], [6.365, 0.649, 11.186], [10.198, 4.54, 9.868], [9.471, 5.82, 7.701], [0.996, 1.225, 5.883], [10.416, 8.448, 5.15], [1.112, 9.687, 14.773], [2.024, 6.709, 5.807], [6.22, 2.295, 5.545], [6.49, 9.203, 6.092], [7.465, 2.416, 7.861], [5.609, 8.139, 6.948], [10.142, 7.273, 9.805], [2.268, 9.375, 5.767], [1.474, 2.617, 9.777], [5.518, 10.246, 5.358], [4.197, 4.645, 23.96], [2.101, 3.082, 19.709], [6.681, 9.894, 22.192], [8.156, 2.894, 23.579], [9.271, 6.482, 19.831], [5.28, 4.506, 20.326], [3.312, 2.545, 11.712], [1.432, 2.891, 22.194], [4.199, 8.143, 23.957], [6.678, 2.895, 22.197], [9.404, 2.903, 21.992], [4.2, 1.144, 23.957], [2.879, 5.789, 18.788], [5.566, 4.645, 22.487], [4.157, 9.896, 22.0], [4.655, 3.582, 18.076], [8.08, 5.787, 17.736], [1.432, 6.391, 22.196], [1.757, 1.139, 24.007], [9.451, 1.146, 23.946], [6.103, 9.909, 18.779], [0.318, 4.641, 22.479], [9.832, 2.604, 18.35], [7.011, 8.145, 24.008], [1.756, 4.639, 24.009], [0.263, 1.024, 20.329], [-0.085, 8.139, 20.41], [10.25, 4.867, 14.661], [1.166, 3.295, 15.423], [0.321, 8.14, 22.476], [4.153, 6.396, 22.001], [7.893, 4.92, 20.085], [8.134, 0.997, 19.941], [2.713, 0.074, 12.671], [9.531, 9.914, 19.89], [9.307, 3.821, 12.385], [6.257, 4.882, 18.613], [0.322, 1.14, 22.476], [7.012, 1.143, 24.007], [0.365, 4.473, 16.892], [2.867, 4.232, 15.366], [1.34, 1.311, 18.56], [4.109, 2.842, 19.922], [1.757, 8.142, 24.007], [8.237, 8.281, 19.187], [6.68, 6.394, 22.197], [1.434, 9.892, 22.19], [4.06, 2.906, 16.266], [2.435, 0.006, 17.172], [0.103, 6.469, 18.301], [9.45, 4.646, 23.953], [1.312, 4.575, 18.661], [9.452, 8.142, 23.948], [8.157, 6.392, 23.58], [4.152, 2.899, 22.002], [9.404, 6.395, 21.991], [7.01, 4.644, 24.01], [2.902, 2.89, 23.586], [8.158, 9.892, 23.577], [5.569, 1.143, 22.485], [9.407, 9.895, 21.991], [2.904, 9.89, 23.583], [2.301, 7.45, 16.555], [8.754, 3.073, 20.022], [5.56, 1.477, 20.156], [9.612, 5.978, 16.615], [2.904, 6.39, 23.586], [5.57, 8.144, 22.485], [1.129, 9.062, 16.632], [0.166, 10.043, 18.197], [-0.06, 4.644, 20.203], [9.336, 1.911, 12.368], [0.37, 5.529, 11.216], [4.034, -0.067, 18.126], [10.036, 9.3, 11.997], [7.983, 0.884, 17.32], [4.071, 8.706, 18.056], [6.73, 1.154, 18.719], [6.753, 8.373, 18.237], [2.06, 2.8, 17.301], [3.166, 0.825, 19.399], [8.301, 9.203, 14.081], [8.85, 5.256, 13.534], [5.027, 1.136, 17.344], [7.159, 2.979, 18.658], [0.582, 8.353, 10.91], [8.253, 3.217, 16.074], [4.994, 5.754, 16.796], [5.72, 2.755, 15.231], [0.522, 1.715, 13.378], [9.743, 8.139, 16.206], [3.807, 6.872, 17.608], [7.103, 8.498, 16.471], [1.75, 0.599, 14.038], [10.4, 1.668, 16.114], [1.49, 6.97, 11.448], [9.563, 6.326, 12.131]]}, "run_times": ["melt and quench of 2 cells with the learned potential PET-MAD, 64 runs (169 atoms): 2,138 to 6,758 s each on 4 vCPUs (AMD EPYC, Intel Xeon).", "r²SCAN relaxation, 127 runs (169 atoms): 109 to 902 s each on 16 vCPUs (AMD EPYC, Intel Xeon).", "HSE06 single point, 4 runs (169 atoms): 449 to 876 s each on 16 vCPUs (AMD EPYC, Intel Xeon)."]}